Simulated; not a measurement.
{"formula": "V6AuGa", "space_group": "Pm-3", "property": "relaxed structure and formation energy", "method": {"name": "r²SCAN", "program": "our DFT code", "known_error": "On magnetic metals in our tests, it missed measured formation enthalpies by 0.08 eV per atom and volumes by 2% on average. Its competing phases and elements may have used one too. Put on one zero, their energies agreed within 0.13 meV per atom in nine of ten, but about one magnetic run in fifty ended in another state."}, "notes": ["A learned potential took the relaxation's first steps, and DFT finished it. No distortion of lower symmetry was looked for, except any that an order of spins or orbitals brings, so the crystal may be unstable against one.", "The values with spin–orbit coupling rest on a further run, with no atom moved and the spins started along c. All the others leave it out. In our tests on six compounds, our DFT code and VASP differed by 0.01 eV per atom on average in the coupling's effect on the formation energy.", "The hull is built from a list of measured and predicted phases of these elements, in the same method. Most of those were relaxed by a learned potential and then loosely by DFT, which in a few left the potential's cell as it was.", "In our tests the cohesive energies of 22 transition metals missed by 0.4 eV per atom on average, and a compound carries its elements' errors in proportion.", "The states at the Fermi level are averaged over about 0.1 eV.", "The formation energy is relative to bcc V, fcc Au and α-Ga.", "Our list of phases has no other structure of this formula, so none was compared.", "r²SCAN can give a metal moments that are too large, or that the real one lacks, and can choose the wrong order."], "caution": "Some of these results are doubtful; see the notes after them.", "structure": {"cell": {"a": 4.845}, "sites": [["V", "6f", 0.2522, 0, 0.5], ["Au", "1a", 0, 0, 0], ["Ga", "1b", 0.5, 0.5, 0.5]], "relaxed_in": "r²SCAN", "before_relaxation": {"source": "a calculated one from the Open Quantum Materials Database", "space_group": "Pm-3", "cell": {"a": 4.812}, "sites": [["V", "6f", 0.2548, 0, 0.5], ["Au", "1a", 0, 0, 0], ["Ga", "1b", 0.5, 0.5, 0.5]]}}, "values": {"formation_energy_eV_per_atom": -0.183, "energy_above_hull_meV_per_atom": 16, "cohesive_energy_eV_per_atom": 4.47, "band_gap_eV": 0.0, "states_at_fermi_level_per_eV_per_atom": 1.13, "unenhanced_sommerfeld_coefficient_mJ_per_K2_per_mol_of_atoms": 2.67, "density_g_per_cm3": 8.36, "volume_Å3_per_atom": 14.21, "magnetic_order": "antiferromagnetic", "kind_of_order_is_decided_in_this_method": true, "net_moment_μB_per_formula_unit": 0.0, "formation_energy_with_spin_orbit_eV_per_atom": -0.204, "band_gap_with_spin_orbit_eV": 0.0, "states_at_fermi_level_with_spin_orbit_per_eV_per_atom": 1.13, "dimensions_of_bonding": 3, "is_polar": false, "nearest_neighbours_Å": {"V–V": 2.4, "V–Ga": 2.7, "V–Au": 2.71}, "neighbours": {"V": "10 V (1 at 2.40, 1 at 2.44 and 8 at 2.97 Å), 2 Ga at 2.70 Å and 2 Au at 2.71 Å", "Au": "12 V at 2.71 Å [icosahedron]", "Ga": "12 V at 2.70 Å [icosahedron]"}, "lowest_mixture_of_other_formulas": [{"formula": "V3Au", "space_group": "Pm-3n", "share_of_atoms": 0.5, "formation_energy_eV_per_atom": -0.121, "structure_is_from": "the Materials Project"}, {"formula": "V3Ga", "space_group": "Fm-3m", "share_of_atoms": 0.5, "formation_energy_eV_per_atom": -0.278, "structure_is_from": "our own calculations"}], "energy_above_that_mixture_meV_per_atom": 16}, "notes_on_the_results": {"notes": ["The relaxed crystal is itself among the listed phases, one from OQMD.", "In its magnetic order, a distortion strains the crystal by up to 1.1% and shifts atoms by up to 0.03 Å, which is averaged out in the structure that is given."]}, "run_times": {"relaxation_and_ground_state": ["The learned potential PET-OMat, first guess at the structure, which DFT may not use (8 atoms): 7 s on 4 vCPUs (AMD EPYC).", "Our DFT code, r²SCAN single point, 11 runs (8 atoms): from 8 s (432 k-points, light settings) to 40 s (432 k-points, spin-polarised, light settings) on 4 vCPUs (AMD EPYC), summing to 3.9 min.", "Our DFT code, r²SCAN single point, 8 runs (spin-polarised): from 12 s (16 atoms, 6×6×6 k-mesh, light settings) to 35 s (8 atoms, 770 k-points) on 16 vCPUs (AMD EPYC), summing to 3.1 min.", "Our DFT code, r²SCAN relaxation, 4 runs (8 atoms, 432 k-points, spin-polarised): from 8 s (3 steps) to 50 s (7 steps) on 16 vCPUs (AMD EPYC), summing to 97 s.", "Our DFT code, r²SCAN single point (16 atoms, 216 k-points, spin-polarised, light settings): 39 s on 16 vCPUs (AMD EPYC).", "Our DFT code, r²SCAN single point with band energies (8 atoms, 864 k-points, bands at 342 k-points, spin-polarised): 55 s on 16 vCPUs (AMD EPYC).", "Our DFT code, r²SCAN single point with density of states (8 atoms, 6×6×6 k-mesh, 12×12×12 k-mesh for the density of states, spin-polarised): 21 s on 16 vCPUs (AMD EPYC).", "Our DFT code, r²SCAN+SOC single point with density of states (8 atoms, 6×6×6 k-mesh, 12×12×12 k-mesh for the density of states): 9.9 min on 16 vCPUs (AMD EPYC).", "Together these used 4.7 vCPU-hours."]}}